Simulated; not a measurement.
{"formula": "Cu5Au6Si", "space_group": "Immm", "property": "Bader charges", "method": {"name": "r²SCAN, with Bader's analysis of the density", "program": "our DFT code", "known_error": "In our tests on over 100 crystals, our DFT code's and VASP's mean charges of an element differed by 0.01 e in the median, and by about 0.3 e at most, in perchlorates, where our DFT code's match a calculation with all the electrons."}, "notes": ["A Bader charge is not an oxidation state: in a salt it's usually smaller, and in an alloy it also counts how the atoms share the space.", "Our own script averages the atoms' charges, and gives any maximum of the density on a bond between two like atoms of a non-metal or metalloid to those atoms.", "Electrons between the atoms, as in an electride, count as an atom's unless the density has a maximum there.", "The values leave out spin–orbit coupling."], "structure": {"cell": {"a": 4.282, "b": 6.427, "c": 12.815}, "sites": [["Cu", "2a", 0, 0, 0], ["Cu", "4i", 0, 0, 0.3218], ["Cu", "4j", 0.5, 0, 0.1662], ["Au", "4h", 0, 0.2413, 0.5], ["Au", "8l", 0, 0.2559, 0.163], ["Si", "2d", 0.5, 0, 0.5]], "relaxed_in": "r²SCAN", "starting_structure": "a calculated one from the Alexandria database"}, "values": {"mean_charges_e": {"Cu": 0.37, "Au": -0.44, "Si": 0.8}, "mean_basin_volumes_Å3": {"Cu": 11.0, "Au": 18.4, "Si": 11.4}}, "ground_state": {"method": "r²SCAN", "program": "our DFT code", "energy_above_hull_meV_per_atom": 48, "magnetic_order": "none"}, "run_times": {"this_property": ["Our DFT code, r²SCAN single point with Bader charges (12 atoms, 480 k-points): 35 s on 4 vCPUs (AMD EPYC)."]}}